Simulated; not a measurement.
{"material": "amorphous SiO₂/largely crystalline HfO₂ with an oxide layer of 50% Mo and 50% Tm", "family": "dipole layers between amorphous silica and largely crystalline hafnia", "design": {"dopant": "Mo", "codopant": "Tm", "share": 50}, "added_cations_1e14_per_cm2": {"Mo": 3.63, "Tm": 3.63}, "method": "Learned potentials made this structure. NEP89 quenched the two films, and PET-MAD relaxed them, and then, with every mass set to 25 u, melted the middle of the stack at 5000 K, held it at 3200 K for 4.5 ps, cooled it to 1400 K in 9 ps and then to 100 K, and relaxed it. r²SCAN in our DFT code at 500 eV (PAW, Γ point, dipole correction) then relaxed it for up to 12 steps, towards 0.12 eV/Å. Atoms tagged 0 stayed where the potentials put them, and those tagged 2 moved as one body. The undoped stacks' and crystalline oxides' values were calculated beforehand in our DFT code, with the same PAW files. A threshold shift is the vacuum step of a blank, which is the same stack with a layer of HfO₂, less this stack's. The learned potential is poor for open 4f shells, so it melted Lu in place of Tm, and only the DFT relaxation tells the two apart. There Tm is trivalent, with its 4f electrons held in the core, so their levels are left out of the gap.", "check_against_measurements": "This method missed its check: for six elements, differences between mean shifts were 0.32 V off, where 0.25 was allowed and predicting no change gives 0.44. That supports a large change's direction, and not its size. The other quantities are unchecked. No measured shift was compared for Mo. No measured shift was compared for Tm.", "limits": "There is no silicon channel, gate metal or fixed charge, and the layer was put at the interface by hand. The potentials have no explicit long-range electrostatics. PET-MAD's energies favour large dipoles more than r²SCAN's do, so it probably exaggerates differences between layers. The slab's free faces can set its gap. The melt's height is fixed by an assumed volume for each oxide, which the added thickness mostly repeats.", "note": "This is one small glass. Its step scatters from glass to glass by 0.6 to 1.2 V, depending on the layer, so only the mean of many is a prediction. A state's shares are as our DFT code divides it among the atoms, and another division would give other shares.", "caution": "Some of these results are doubtful; see the notes after them.", "zero_of_the_shifts": "The blank only adds HfO₂ to HfO₂, which should shift nothing, yet its vacuum step lies 0.26 ± 0.05 V from that of the stack with no layer, for an unknown cause. So the zero of these shifts is unsure by about that much, and those from the blank were mostly more negative than the measured ones. This layer's mean shift is negative from the blank and positive from the stack with no layer, so the calculation doesn't show which way it moves a threshold.", "threshold_shift_of_all_cells_V": {"mean": -0.023, "standard_error": 0.073, "cells": 126, "mean_from_the_stack_with_no_layer": 0.239}, "r2SCAN": {"vacuum_step_hafnia_less_silica_eV": -2.26, "slab_gap_eV": 2.519, "highest_filled_state_shares": {"Si": 0.04, "O": 0.94, "Hf": 0.0, "Mo": 0.0, "Tm": 0.01}, "lowest_empty_state_shares": {"Si": 0.0, "O": 0.4, "Hf": 0.02, "Mo": 0.57, "Tm": 0.01}, "threshold_shift_V": 0.239, "largest_force_left_eV_per_angstrom": 0.228, "dopants": {"Mo": {"effective_coordination_number": 3.85, "oxygen_bond_angstrom": 1.77, "share_of_its_oxygens_on_Si": 0.25, "share_of_its_oxygens_on_Hf": 0.25}, "Tm": {"effective_coordination_number": 5.28, "oxygen_bond_angstrom": 2.194, "share_of_its_oxygens_on_Si": 0.38, "share_of_its_oxygens_on_Hf": 0.52}}, "Si_O_Si_bridges": 42, "oxygens_on_one_Si": 12, "O_O_bonds": 0}, "structure_from_the_learned_potentials": {"cell_angstrom": [10.5, 10.5, 30.0], "elements": "Si O Si O Si O Si Si O O O Si O Si O O O Si O O O O Si O Si O O O O Si O O O O O O Si Si Si Si Si O O O O O Si O O O O O O O O O Si O O O Si Si O O O Si O Si O O Si Si O O Hf Hf O O Hf O Hf O O O O Hf Hf O Hf O Hf O O Hf O O O O O Hf O Hf O O O O Hf O O O O Hf O O Hf O O Hf Hf O O Hf O Hf Hf O Hf O O O Hf O O O Hf O O O O O O Hf Hf O Mo O O O O O O O O O O O O Mo Tm O Tm O Tm Mo O O Mo Tm O O", "tags": "01010000111111011111110110011001001011101000011110000010000101001101001012122112212112211222111221112121111122121111221112221212122122122212122211111111111111111111111111", "positions_angstrom": [[3.743, 9.258, 7.276], [5.074, 2.447, 11.344], [0.996, 9.025, 6.434], [3.143, 1.131, 10.305], [5.669, 6.847, 7.442], [3.729, 0.395, 7.489], [1.188, 6.043, 6.115], [9.689, 3.949, 5.884], [6.469, 1.804, 13.639], [4.764, 7.052, 10.697], [1.099, 8.892, 15.107], [8.716, 1.339, 9.337], [10.012, 7.981, 10.258], [1.431, 3.876, 10.871], [6.398, 7.084, 8.867], [7.78, 3.7, 12.618], [9.147, 8.651, 17.142], [6.268, 6.539, 10.362], [0.454, 4.425, 9.716], [9.196, 10.384, 9.955], [7.56, 3.492, 15.274], [0.818, 2.639, 11.628], [3.985, 4.706, 6.236], [9.114, 5.388, 11.215], [2.436, 0.005, 11.268], [5.349, 4.508, 5.311], [6.988, 3.467, 7.144], [8.512, 2.763, 10.23], [3.568, 9.289, 11.244], [10.188, 5.199, 8.549], [9.614, 4.097, 7.511], [1.871, 0.514, 16.682], [8.946, 6.193, 8.834], [3.477, 3.138, 6.475], [1.568, 5.04, 12.019], [4.702, 2.614, 8.556], [5.062, 2.409, 12.976], [0.614, 4.549, 15.961], [4.001, 2.47, 10.079], [4.295, 1.884, 7.172], [7.887, 2.682, 13.896], [2.595, 9.152, 6.127], [4.532, 5.652, 7.487], [8.241, 4.316, 5.178], [0.747, 9.041, 8.045], [2.947, 3.7, 10.254], [1.912, 6.583, 12.01], [7.527, 7.364, 10.998], [0.699, 7.463, 12.657], [8.18, 1.117, 6.14], [0.695, 7.567, 5.768], [9.844, 1.242, 8.149], [0.072, 10.287, 5.946], [0.232, 5.026, 5.297], [1.218, 9.953, 10.371], [2.716, 5.594, 5.711], [6.854, 4.629, 5.993], [5.634, 1.477, 6.36], [7.288, 1.22, 8.551], [4.053, 1.559, 13.861], [9.772, 1.103, 6.498], [8.034, 4.129, 11.095], [5.046, 8.304, 6.939], [3.22, 8.6, 8.669], [6.651, 4.937, 10.551], [8.925, 6.807, 10.374], [6.85, 6.189, 6.503], [0.005, 9.38, 9.542], [0.929, 5.877, 7.726], [10.278, 2.436, 5.7], [3.525, 8.062, 10.2], [7.044, 1.832, 7.055], [1.095, 3.437, 14.959], [3.06, 3.039, 22.809], [5.19, 1.325, 19.033], [1.811, 6.531, 24.395], [5.914, 4.786, 24.819], [3.971, 6.505, 18.995], [2.744, 10.046, 20.703], [0.664, 4.782, 24.822], [1.812, 3.033, 24.395], [4.068, 1.225, 20.895], [8.309, 3.033, 22.81], [6.491, 2.614, 19.848], [5.75, 4.509, 17.563], [9.723, 8.281, 23.291], [7.061, 3.034, 24.396], [6.993, 4.803, 21.256], [2.722, 3.067, 20.624], [0.667, 8.282, 24.816], [4.474, 8.285, 23.291], [5.588, 10.035, 23.006], [4.224, 4.794, 21.164], [5.754, 4.618, 19.665], [1.42, 2.739, 19.14], [0.666, 1.284, 24.818], [8.308, 6.536, 22.809], [9.18, 1.281, 21.199], [4.828, 4.043, 13.339], [5.556, 8.303, 19.544], [3.107, 4.787, 24.768], [8.192, 6.405, 20.598], [0.337, 6.53, 23.006], [4.054, 3.276, 19.07], [4.188, 8.358, 21.114], [9.734, 6.64, 19.134], [8.119, 9.902, 20.764], [9.498, 8.318, 21.099], [0.339, 3.034, 23.005], [3.058, 10.033, 22.808], [9.401, 10.094, 19.233], [9.724, 4.782, 23.292], [7.015, 8.215, 20.954], [9.408, 2.661, 19.095], [0.177, 1.247, 19.675], [3.905, 9.86, 18.859], [8.358, 1.287, 24.767], [1.81, 10.032, 24.393], [0.09, 8.42, 19.156], [1.546, 1.224, 21.18], [5.269, 1.274, 17.11], [9.724, 1.284, 23.292], [5.916, 1.284, 24.821], [7.06, 6.534, 24.394], [8.254, 3.214, 20.67], [3.108, 8.284, 24.766], [2.892, 6.504, 20.711], [3.108, 1.285, 24.761], [6.406, 8.555, 17.658], [8.355, 4.785, 24.764], [4.474, 4.785, 23.292], [9.57, 4.757, 21.125], [8.359, 8.284, 24.768], [8.308, 10.035, 22.81], [7.641, 4.657, 16.877], [5.587, 3.034, 23.007], [3.058, 6.534, 22.809], [5.916, 8.286, 24.818], [1.753, 4.95, 20.344], [0.335, 10.033, 23.006], [7.483, 6.509, 16.16], [4.476, 1.284, 23.29], [7.062, 10.034, 24.396], [5.587, 6.536, 23.004], [7.617, 8.323, 16.376], [9.704, 4.435, 16.774], [1.587, 4.843, 17.241], [2.247, 7.115, 10.545], [9.194, 1.797, 13.878], [5.921, 6.633, 13.676], [1.912, 0.327, 12.723], [3.899, 9.324, 16.126], [4.087, 5.744, 15.558], [8.003, 4.655, 18.955], [1.566, 8.184, 17.616], [3.174, 6.737, 13.063], [1.668, 8.12, 20.491], [0.186, 7.647, 14.418], [0.756, 1.887, 13.53], [6.475, 6.529, 19.398], [0.026, 4.546, 18.908], [1.438, 10.222, 19.105], [3.645, 4.978, 17.517], [4.51, 5.755, 13.861], [0.534, 6.035, 15.167], [6.399, 10.315, 19.731], [2.618, 9.628, 17.309], [5.226, 0.415, 15.257], [6.954, 9.538, 15.253], [9.01, 8.017, 14.515]]}, "structure_after_r2SCAN": {"cell_angstrom": [10.5, 10.5, 30.0], "elements": "Si O Si O Si O Si Si O O O Si O Si O O O Si O O O O Si O Si O O O O Si O O O O O O Si Si Si Si Si O O O O O Si O O O O O O O O O Si O O O Si Si O O O Si O Si O O Si Si O O Hf Hf O O Hf O Hf O O O O Hf Hf O Hf O Hf O O Hf O O O O O Hf O Hf O O O O Hf O O O O Hf O O Hf O O Hf Hf O O Hf O Hf Hf O Hf O O O Hf O O O Hf O O O O O O Hf Hf O Mo O O O O O O O O O O O O Mo Tm O Tm O Tm Mo O O Mo Tm O O", "tags": "01010000111111011111110110011001001011101000011110000010000101001101001012122112212112211222111221112121111122121111221112221212122122122212122211111111111111111111111111", "positions_angstrom": [[3.743, 9.258, 7.276], [5.09, 2.488, 11.285], [0.996, 9.025, 6.434], [3.175, 1.122, 10.262], [5.669, 6.847, 7.442], [3.729, 0.395, 7.489], [1.188, 6.043, 6.115], [9.689, 3.949, 5.884], [6.503, 1.799, 13.478], [4.771, 7.008, 10.702], [0.555, 9.269, 14.799], [8.719, 1.344, 9.333], [10.013, 7.998, 10.239], [1.426, 3.865, 10.865], [6.398, 7.084, 8.867], [7.886, 3.702, 12.594], [9.146, 8.506, 16.774], [6.285, 6.528, 10.355], [0.444, 4.397, 9.707], [9.209, 10.398, 9.963], [7.59, 3.358, 15.194], [0.861, 2.614, 11.642], [3.985, 4.706, 6.236], [9.146, 5.414, 11.206], [2.494, -0.002, 11.23], [5.349, 4.508, 5.311], [6.988, 3.467, 7.144], [8.54, 2.773, 10.208], [3.616, 9.274, 11.206], [10.188, 5.199, 8.549], [9.614, 4.097, 7.511], [2.059, 0.563, 16.47], [8.946, 6.193, 8.834], [3.477, 3.138, 6.475], [1.544, 5.046, 11.995], [4.702, 2.614, 8.556], [5.122, 2.557, 12.901], [0.67, 4.756, 15.807], [3.996, 2.482, 10.054], [4.295, 1.884, 7.172], [7.952, 2.61, 13.8], [2.595, 9.152, 6.127], [4.532, 5.652, 7.487], [8.241, 4.316, 5.178], [0.747, 9.041, 8.045], [2.939, 3.702, 10.246], [1.886, 6.586, 11.98], [7.532, 7.367, 10.99], [0.673, 7.499, 12.572], [8.18, 1.117, 6.14], [0.695, 7.567, 5.768], [9.844, 1.242, 8.149], [0.072, 10.287, 5.946], [0.232, 5.026, 5.297], [1.228, 9.96, 10.392], [2.716, 5.594, 5.711], [6.854, 4.629, 5.993], [5.634, 1.477, 6.36], [7.288, 1.22, 8.551], [4.066, 1.846, 13.858], [9.772, 1.103, 6.498], [8.084, 4.142, 11.068], [5.046, 8.304, 6.939], [3.22, 8.6, 8.669], [6.688, 4.934, 10.549], [8.933, 6.823, 10.363], [6.85, 6.189, 6.503], [0.019, 9.396, 9.542], [0.929, 5.877, 7.726], [10.278, 2.436, 5.7], [3.545, 8.035, 10.182], [7.044, 1.832, 7.055], [1.222, 3.641, 14.828], [3.135, 2.886, 22.56], [5.274, 1.215, 18.842], [1.887, 6.378, 24.146], [5.99, 4.633, 24.57], [4.01, 5.968, 18.752], [2.825, 9.89, 20.457], [0.74, 4.629, 24.573], [1.887, 2.88, 24.146], [4.158, 1.038, 20.682], [8.385, 2.88, 22.56], [6.543, 2.528, 19.611], [5.831, 4.294, 17.368], [9.798, 8.128, 23.042], [7.137, 2.881, 24.147], [7.036, 4.704, 21.001], [2.759, 2.916, 20.413], [0.742, 8.129, 24.567], [4.549, 8.132, 23.042], [5.664, 9.882, 22.757], [4.277, 4.602, 20.955], [5.757, 4.568, 19.419], [1.494, 2.634, 18.871], [0.742, 1.131, 24.569], [8.384, 6.384, 22.56], [9.277, 1.14, 20.942], [5.033, 4.213, 13.172], [5.708, 8.273, 19.337], [3.183, 4.634, 24.518], [8.26, 6.278, 20.348], [0.413, 6.377, 22.757], [4.098, 3.044, 18.868], [4.275, 8.175, 20.84], [9.81, 6.556, 18.892], [8.279, 9.775, 20.513], [9.63, 8.211, 20.856], [0.415, 2.881, 22.756], [3.133, 9.88, 22.559], [9.516, 9.949, 18.934], [9.8, 4.629, 23.043], [7.144, 8.108, 20.728], [9.458, 2.541, 18.848], [0.258, 1.14, 19.398], [4.013, 9.723, 18.632], [8.434, 1.134, 24.518], [1.886, 9.879, 24.144], [0.207, 8.292, 18.837], [1.616, 1.098, 20.925], [5.255, 1.172, 16.912], [9.8, 1.131, 23.042], [5.991, 1.131, 24.572], [7.135, 6.382, 24.145], [8.29, 3.094, 20.422], [3.184, 8.131, 24.517], [2.969, 6.287, 20.44], [3.183, 1.133, 24.512], [6.435, 8.507, 17.415], [8.431, 4.632, 24.515], [4.549, 4.632, 23.043], [9.62, 4.628, 20.888], [8.434, 8.131, 24.518], [8.383, 9.882, 22.561], [7.691, 4.607, 16.697], [5.663, 2.881, 22.758], [3.134, 6.381, 22.56], [5.992, 8.134, 24.569], [1.766, 4.759, 20.251], [0.411, 9.88, 22.756], [7.366, 6.417, 15.949], [4.551, 1.131, 23.041], [7.137, 9.881, 24.147], [5.663, 6.383, 22.755], [7.578, 8.238, 16.07], [9.748, 4.505, 16.556], [1.597, 4.973, 17.138], [2.254, 7.105, 10.518], [9.273, 1.746, 13.826], [5.877, 6.902, 13.623], [2.084, 0.329, 12.72], [3.94, 9.255, 15.829], [4.178, 5.708, 15.459], [8.099, 4.588, 18.757], [1.608, 8.23, 17.213], [3.13, 6.768, 13.045], [1.796, 7.939, 20.122], [-0.006, 7.771, 14.252], [0.885, 1.872, 13.569], [6.521, 6.457, 19.147], [0.068, 4.447, 18.706], [1.553, 10.123, 18.859], [3.669, 4.488, 17.209], [4.562, 5.872, 13.766], [0.596, 6.279, 15.123], [6.541, 10.221, 19.522], [2.742, 9.623, 17.067], [5.234, 0.419, 15.011], [6.949, 9.529, 15.014], [8.772, 7.795, 14.174]]}, "notes_on_the_results": {"known_limit": "Where our DFT code holds a lanthanide's 4f shell in the core, it uses pslibrary's PAW files with an added f projector. That projector was set by agreement with VASP, so a repeat in VASP isn't wholly independent. "}, "run_times": ["melt and quench of 2 cells with the learned potential PET-MAD, 64 runs (170 atoms): 2,460 to 6,256 s each on 4 vCPUs (AMD EPYC, Intel Xeon).", "r²SCAN relaxation in our DFT code, 127 runs (170 atoms): 142 to 1,276 s each on 16 vCPUs (AMD EPYC, Intel Xeon).", "HSE06 single point in our DFT code, 4 runs (170 atoms): 620 to 1,234 s each on 16 vCPUs (AMD EPYC, Intel Xeon)."]}